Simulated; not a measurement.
{"title": "PH₃(g) → PH₂* + H*, at the two atoms of one dimer (bare Si and bare Si) on Si(001)-2×1, with one Sb atom in the nearest like top site that isn't bonded to the site", "sort": "dissociative adsorption", "process": "epitaxy on Si from the vapour, or its doping, pretreatment or contamination", "equation": "PH₃(g) → PH₂* + H*", "surface": "Si(001)-2×1, with one Sb atom in the nearest like top site that isn't bonded to the site: rows of dimers, eight to a cell. It is clean. The site is the two atoms of one dimer (Si and Si), which are bare. In the equation, * marks a group on the surface.", "molecules": ["phosphine"], "series": [{"series": "dissociative adsorption, as a guest atom changes (reaction: PH₃(g) → PH₂* + H*; crystal: Si; face: (001)-2×1; cover of the other sites: none; at the two atoms of one dimer (bare Si and bare Si))", "what_changes": "a guest atom", "here": "with one Sb atom in the nearest like top site that isn't bonded to the site"}, {"series": "dissociative adsorption, as the reaction changes (crystal: Si; face: (001)-2×1; cover of the other sites: none; a guest atom: with one Sb atom in the nearest like top site that isn't bonded to the site; at the two atoms of one dimer (bare Si and bare Si))", "what_changes": "the reaction", "here": "PH₃(g) → PH₂* + H*"}], "method": {"slab": "The slab has 7 atomic layers, and was built at the bulk's r²SCAN+rVV10 lattice constants. Its lowest two layers are held, as is the underside's ending of H. The top's reconstruction and cover were chosen, and weren't tested against others. For this record DFT relaxed all but the 64 held atoms of the slab's 144 (Si₁₁₁SbH₃₂), in a periodic cell of 15.37 by 15.37 Å at 90° (2.36 nm²) that is 25 Å high.", "dft": "Plane-wave PAW DFT in our DFT code, with a cutoff of 510 eV (around which the plane waves fade out), the single k-point (0.25, 0.25), Gaussian smearing of 0.02 eV and a dipole correction. Each gas is one molecule in a box, at the same cutoff. Structures were converged on r²SCAN+rVV10's own forces, to 0.03 eV/Å unless a doubt says otherwise, by our optimiser, in which a learned potential only chooses the next point. Each energy is then a single point with a search for lower electronic states, magnetic ones included. The values in HSE06-D3(BJ), rev-vdW-DF2 and RPBE are such single points on r²SCAN+rVV10's structures, and not those methods' own minima or saddles. RPBE has no dispersion term, so can put a state that dispersion binds, as it does a large adsorbed molecule, far too high.", "search": "Paths were searched with the potential PET-MAD (PET-MAD-S 1.6, learned from r²SCAN without spin), with D3(BJ) added. From 2 choices of reacting atoms it relaxed 211 poses with the bonds half made, tried to climb from 21 of them to saddles, and drove the bonds from 20 other starts, and found 35 paths, repeats included. Some of those tries were on this slab with its other bare atoms of group IV capped by H, since the potential can let them catch the fragments. A saddle from there was only a first guess on the bare slab. 3 of the lowest paths were then tried in DFT. The record gives one that runs downhill from the gas if there is one, and otherwise the lowest, preferring those without side reactions. Each saddle has a negative curvature in DFT, and was followed down on both sides. A lower path, or another reaction altogether, may exist. Any barrier between the gas and the path's start wasn't searched for in DFT.", "zero_point_terms": "They are harmonic, from the vibrations of 10 atoms at and around the reacting bonds, with all the others held. Each is for r²SCAN+rVV10's own states, and needn't suit a method whose value is between others. ", "warnings": "The optimiser's points go through the program's interface for dynamics, which can warn of a trajectory's energy whenever the search jumps to an unrelated structure. A real change of electronic state at a given structure shows against its single point, and is then listed as a doubt."}, "known_errors": ["This sort of step missed our check against measurements. Against 3 measured activation energies of hydrides' and HCl's sticking on Si(001) and Ge(001), with zero-point terms added and the lowest of our mechanisms for each, r²SCAN+rVV10 was off by 0.33 eV on average (98% of their mean size), and too low in each. On the same structures the error was 0.26 eV (77%) in HSE06-D3(BJ), 0.21 eV (62%) in rev-vdW-DF2, 0.19 eV (57%) in RPBE. An apparent activation energy of sticking is only a rough measure of the saddle's energy from the gas.", "In 94 random steps of this kind, a second search with two to four times the tries found a path more than 0.1 eV lower, or one with no barrier, in 6, where barriers averaged 1.0 eV. Six slower ones hadn't ended, and neither search can find a mechanism that wasn't among its routes.", "On our structures, mostly of non-metals, VASP's single points repeated 133 of r²SCAN+rVV10's barriers to 0.008 eV on average (1% of their mean size), and 159 reaction energies to 0.012 eV (1%). A finer k-mesh moved such values by under 0.01 eV on average (under 1%), and by 0.17 eV at most.", "Energies are electronic ones, extrapolated to no smearing, with no zero-point, thermal or entropy terms and no spin–orbit coupling. They hold for this slab and coverage, and the slab's size wasn't varied for this case."], "doubts": ["Some of these results are doubtful; see the notes after them."], "reacting_bonds": {"site_and_mechanism": "PH₂ goes to a surface Si atom and H to the other", "bonds_to_form": ["P145–Si11", "H146–Si12"], "bonds_to_break": ["P145–H146"]}, "outcome": "One saddle was found on the path.", "values": [{"quantity": "barrier", "definition": "The energy of the saddle less that of the adsorbed complex. The path itself starts 0.08 eV above the latter, and no barrier between those two was calculated.", "eV": {"r²SCAN+rVV10": 0.73, "HSE06-D3(BJ)": 0.8, "rev-vdW-DF2": 0.71, "RPBE": 0.69}, "agreement": "The slab's 3 methods with dispersion span 0.09 eV, or 12% of r²SCAN+rVV10's value.", "zero_point_term_to_add_eV": {"r²SCAN+rVV10": -0.09}}, {"quantity": "saddle's energy from the gas", "definition": "The energy of the saddle less that of the reactants apart. It's negative where the saddle lies below the gas's level.", "eV": {"r²SCAN+rVV10": -0.57, "HSE06-D3(BJ)": -0.64, "rev-vdW-DF2": -0.43, "RPBE": -0.02}, "agreement": "The slab's 3 methods with dispersion agree on the sign, and span 0.21 eV, or 37% of r²SCAN+rVV10's value.", "zero_point_term_to_add_eV": {"r²SCAN+rVV10": 0.0}}, {"quantity": "reverse barrier", "definition": "The energy of the saddle less that of the path's end.", "eV": {"r²SCAN+rVV10": 1.87, "HSE06-D3(BJ)": 1.86, "rev-vdW-DF2": 1.77, "RPBE": 1.78}, "agreement": "The slab's 3 methods with dispersion span 0.10 eV, or 5% of r²SCAN+rVV10's value.", "zero_point_term_to_add_eV": {"r²SCAN+rVV10": -0.06}}, {"quantity": "adsorption energy", "definition": "The energy of the adsorbed complex less that of the reactants apart. It's negative where the gas binds, before it reacts. Only places near the reacting sites were searched.", "eV": {"r²SCAN+rVV10": -1.3, "HSE06-D3(BJ)": -1.43, "rev-vdW-DF2": -1.14, "RPBE": -0.71}, "agreement": "The slab's 3 methods with dispersion agree on the sign, and span 0.29 eV, or 22% of r²SCAN+rVV10's value. RPBE, without dispersion, has the same sign as r²SCAN+rVV10.", "zero_point_term_to_add_eV": {"r²SCAN+rVV10": 0.09}}, {"quantity": "reaction energy", "definition": "The energy of the path's end less that of the reactants apart. It's negative where the step releases energy. The product is the minimum in which this path ends, and may not be the lowest.", "eV": {"r²SCAN+rVV10": -2.44, "HSE06-D3(BJ)": -2.5, "rev-vdW-DF2": -2.19, "RPBE": -1.8}, "agreement": "The slab's 3 methods with dispersion agree on the sign, and span 0.31 eV, or 13% of r²SCAN+rVV10's value. RPBE, without dispersion, has the same sign as r²SCAN+rVV10.", "zero_point_term_to_add_eV": {"r²SCAN+rVV10": 0.06}}], "rate_constants": {"about": "log₁₀ of rates in s⁻¹ over one saddle at one site, by harmonic transition-state theory. Each takes its method's energies, and r²SCAN+rVV10's quantum vibrations of the atoms that the zero-point terms cover, with those under 50 cm⁻¹ raised to that. The spread is that of the methods with dispersion. It isn't the whole error, since tunnelling, other paths, anharmonic motion and the other atoms' entropy are left out. None is given where a barrier is too low for the theory, or from a molecule that the method binds by under 3kT. They haven't been checked against measurements, and aren't rates of growth or etching.", "tables": [{"of": "From the gas over the saddle. It's for a free site and an ideal gas at 1 Torr, and holds while adsorbed molecules mostly desorb again. None is given where they would mostly fill the site.", "rates": [{"celsius": 600, "log10_per_second": {"r²SCAN+rVV10": null, "HSE06-D3(BJ)": null, "rev-vdW-DF2": 4.5, "RPBE": 2.1}}, {"celsius": 800, "log10_per_second": {"r²SCAN+rVV10": null, "HSE06-D3(BJ)": null, "rev-vdW-DF2": 4.1, "RPBE": 2.2}}, {"celsius": 1000, "log10_per_second": {"r²SCAN+rVV10": 4.5, "HSE06-D3(BJ)": null, "rev-vdW-DF2": 3.9, "RPBE": 2.3}}]}, {"of": "From the adsorbed complex over the saddle. The molecule can desorb instead, so this doesn't rank gases by how readily they react. ", "rates": [{"celsius": 400, "log10_per_second": {"r²SCAN+rVV10": 7.5, "HSE06-D3(BJ)": 7.0, "rev-vdW-DF2": 7.7, "RPBE": 7.8}, "spread_in_decades": 0.7}, {"celsius": 600, "log10_per_second": {"r²SCAN+rVV10": 8.6, "HSE06-D3(BJ)": 8.3, "rev-vdW-DF2": 8.8, "RPBE": 8.9}, "spread_in_decades": 0.5}, {"celsius": 800, "log10_per_second": {"r²SCAN+rVV10": 9.4, "HSE06-D3(BJ)": 9.1, "rev-vdW-DF2": 9.5, "RPBE": 9.6}, "spread_in_decades": 0.4}, {"celsius": 1000, "log10_per_second": {"r²SCAN+rVV10": 9.9, "HSE06-D3(BJ)": 9.6, "rev-vdW-DF2": 10.0, "RPBE": 10.0}, "spread_in_decades": 0.4}]}, {"of": "Backwards from the path's end over the saddle.", "rates": [{"celsius": 400, "log10_per_second": {"r²SCAN+rVV10": -0.9, "HSE06-D3(BJ)": -0.8, "rev-vdW-DF2": -0.1, "RPBE": -0.3}, "spread_in_decades": 0.8}, {"celsius": 600, "log10_per_second": {"r²SCAN+rVV10": 2.2, "HSE06-D3(BJ)": 2.3, "rev-vdW-DF2": 2.8, "RPBE": 2.8}, "spread_in_decades": 0.6}, {"celsius": 800, "log10_per_second": {"r²SCAN+rVV10": 4.2, "HSE06-D3(BJ)": 4.3, "rev-vdW-DF2": 4.7, "RPBE": 4.6}, "spread_in_decades": 0.5}, {"celsius": 1000, "log10_per_second": {"r²SCAN+rVV10": 5.6, "HSE06-D3(BJ)": 5.6, "rev-vdW-DF2": 6.0, "RPBE": 5.9}, "spread_in_decades": 0.4}]}]}, "notes": ["HSE06-D3(BJ)'s values are less sure, since the program warned of the surface before the step, the saddle, the path's end and the adsorbed complex (dispersion reference change)."], "states": {"about": "All of these are r²SCAN+rVV10's, unless a key names another method. An atom's number is its place in the cell, and a bonded neighbour is any atom within about 1.3 times the sum of the covalent radii, which at a saddle can be a mere contact. Energies count from the surface before the step, with any arriving gas far away. An imaginary wavenumber is from DFT's curvature along a direction that the optimiser's model gave, so its size is a lower limit. Stiff vibrations are the harmonic ones above 1300 cm⁻¹, of the atoms around the reacting bonds alone. Bader's charges are left out where their basins were doubtful, and on a slab with covalent bonds between like atoms, where their signs can mislead. Löwdin's are on another scale, and are too positive by the electrons that their orbitals miss, as their mean shows. Atoms' moments are Hirshfeld's. A slab's gap and edges are those of the whole thin slab at its k-points, surface states and underside included, so they aren't the material's own. Those points omit Γ, so they can overstate even the slab's gap, and serve only to compare states. Where a molecule has no bound empty level, its LUMO is a state of its box. The dipole is the whole cell's, and is positive where its positive end is on top.", "in_order": [{"state": "the surface before the step", "is": "a minimum", "bonded_neighbours_Å": {"Si11": "Si27 2.31, Si12 2.32, Si23 2.33", "Si12": "Si11 2.32, Si28 2.37, Si24 2.39"}, "loewdin_charges_e": {"Si11": 0.23, "Si12": -0.13, "mean of all atoms": 0.04}, "moments_muB": {"cell": 1.0, "Si8": 0.58}, "gap_eV": {"r²SCAN+rVV10": 0.5, "HSE06-D3(BJ)": 0.83}, "band_edges_from_the_vacuum_eV": {"r²SCAN+rVV10": {"highest_filled": -5.19, "lowest_empty": -4.69}, "HSE06-D3(BJ)": {"highest_filled": -5.32, "lowest_empty": -4.49}}, "dipole_e_Å": -0.27}, {"state": "the arriving gas", "is": "a molecule of PH₃", "lengths_Å": {"P145–H146": 1.42}, "stiff_vibrations_per_cm": [2395, 2403, 2405], "bonded_neighbours_Å": {"P145": "H146 1.42, H147 1.42, H148 1.42", "H146": "P145 1.42"}, "loewdin_charges_e": {"P145": 0.06, "H146": 0.04, "mean of all atoms": 0.05}, "homo_lumo_gap_eV": {"r²SCAN+rVV10": 6.77, "HSE06-D3(BJ)": 6.92}}, {"state": "the adsorbed complex", "is": "a minimum off the path, the lowest that was found with the gas whole, which may lie at another site", "energy_eV": -1.3, "lengths_Å": {"P145–H146": 1.41, "P145–Si16": 2.29, "P145–Si32": 3.64}, "stiff_vibrations_per_cm": [2381, 2457, 2471], "bonded_neighbours_Å": {"Si16": "P145 2.29, Si28 2.36, Si32 2.36, Si15 2.43", "Si32": "Si47 2.34, Si16 2.36, Si4 2.38, Si48 2.38", "P145": "H148 1.41, H146 1.41, H147 1.41, Si16 2.29", "H146": "P145 1.41"}, "loewdin_charges_e": {"Si16": 0.11, "Si32": 0.04, "P145": 0.47, "H146": 0.08, "mean of all atoms": 0.04}, "moments_muB": {"cell": 1.0, "Si8": 0.59}, "gap_eV": {"r²SCAN+rVV10": 0.49, "HSE06-D3(BJ)": 0.84}, "dipole_e_Å": 0.24, "other_bonds_since_the_reactants": "Si16–P145 formed"}, {"state": "the path's start", "is": "a minimum", "energy_eV": -1.23, "lengths_Å": {"P145–Si11": 2.29, "H146–Si12": 4.14, "P145–H146": 1.41}}, {"state": "the saddle", "is": "a saddle", "energy_eV": -0.57, "lengths_Å": {"P145–Si11": 2.28, "H146–Si12": 2.08, "P145–H146": 1.56}, "angles_deg": {"H146–P145–Si11": 88, "P145–H146–Si12": 114}, "imaginary_wavenumber_per_cm": 896, "stiff_vibrations_per_cm": [1536, 2286, 2445], "bonded_neighbours_Å": {"Si11": "P145 2.28, Si23 2.34, Si27 2.34, Si12 2.42", "Si12": "Si28 2.37, Si24 2.38, Si11 2.42", "P145": "H147 1.41, H148 1.43, H146 1.56, Si11 2.28", "H146": "P145 1.56"}, "loewdin_charges_e": {"Si11": 0.1, "Si12": -0.15, "P145": 0.29, "H146": 0.06, "mean of all atoms": 0.04}, "moments_muB": {"cell": 1.0, "Si8": 0.59}, "gap_eV": {"r²SCAN+rVV10": 0.51, "HSE06-D3(BJ)": 0.86}, "dipole_e_Å": 0.11}, {"state": "the path's end", "is": "a minimum", "energy_eV": -2.44, "lengths_Å": {"P145–Si11": 2.27, "H146–Si12": 1.49, "P145–H146": 3.79}, "stiff_vibrations_per_cm": [2161, 2342, 2360], "bonded_neighbours_Å": {"Si11": "P145 2.27, Si27 2.35, Si23 2.35, Si12 2.41", "Si12": "H146 1.49, Si28 2.36, Si24 2.36, Si11 2.41", "P145": "H147 1.42, H148 1.42, Si11 2.27", "H146": "Si12 1.49"}, "loewdin_charges_e": {"Si11": 0.14, "Si12": 0.16, "P145": -0.01, "H146": -0.04, "mean of all atoms": 0.04}, "moments_muB": {"cell": 1.0, "Si8": 0.6}, "gap_eV": {"r²SCAN+rVV10": 0.56, "HSE06-D3(BJ)": 0.91}, "dipole_e_Å": -0.24}]}, "structures": {"about": "Positions in Å of the reacting groups and the atoms that hold them, with the vacuum along +z. The slab is periodic in its plane, so two bonded atoms may be printed a cell apart. The minima and saddles are r²SCAN+rVV10's.", "the path's start": "Si11 8.59 7.72 14.76; Si12 10.94 7.68 15.32; Si23 7.81 5.76 13.72; Si24 11.41 5.87 13.81; Si27 7.82 9.71 13.75; Si28 11.42 9.48 13.82; P145 7.44 7.78 16.75; H146 7.66 6.75 17.68; H147 7.66 8.93 17.52; H148 6.03 7.76 16.62", "the saddle": "Si11 8.47 7.71 14.79; Si12 10.85 7.69 15.15; Si23 7.79 5.74 13.73; Si24 11.42 5.82 13.79; Si27 7.80 9.71 13.79; Si28 11.44 9.54 13.79; P145 8.45 7.57 17.06; H146 9.98 7.26 16.99; H147 8.56 8.90 17.52; H148 7.32 7.13 17.82", "the path's end": "Si11 8.36 7.72 14.98; Si12 10.76 7.69 14.99; Si23 7.80 5.79 13.75; Si24 11.43 5.78 13.77; Si27 7.81 9.67 13.79; Si28 11.42 9.58 13.75; P145 7.60 7.53 17.11; H146 11.31 7.71 16.38; H147 7.78 8.91 17.40; H148 6.24 7.70 16.74"}, "notes_on_the_results": {"doubts": ["In the adsorbed complex the molecule is bonded to Si16, outside the named site. So a value that counts from or to that complex isn't this site's own."]}, "run_times": ["relaxations with the learned potential PET-MAD and D3(BJ) (144 atoms): 40 s on 8 vCPUs (AMD EPYC).", "r²SCAN+rVV10 relaxation in our DFT code, with the learned potential PET-MAD choosing the steps, 6 runs (144 to 148 atoms): 226 to 923 s each on 16 vCPUs (AMD EPYC, Intel Xeon).", "r²SCAN+rVV10 single point in our DFT code, with a search for lower electronic states, 9 runs (144 to 148 atoms): 111 to 516 s each on 16 vCPUs (AMD EPYC, Intel Xeon).", "search for the step's paths with the learned potential PET-MAD and D3(BJ), 2 runs (148 to 161 atoms): 2,989 to 4,064 s each on 16 vCPUs (AMD EPYC).", "r²SCAN+rVV10 relaxation of a molecule in our DFT code, with the learned potential PET-MAD choosing the steps, 2 runs (4 atoms): 12 to 22 s each on 8 vCPUs (AMD EPYC).", "r²SCAN+rVV10 single point of a molecule in our DFT code, with a search for lower electronic states (4 atoms): 16 s on 8 vCPUs (AMD EPYC).", "r²SCAN+rVV10 search for saddles and their ends in our DFT code, with the learned potential PET-MAD choosing the steps (148 atoms): 3,181 s on 16 vCPUs (AMD EPYC).", "rev-vdW-DF2 single point of a molecule in our DFT code, with a search for lower electronic states (4 atoms): 9 s on 8 vCPUs (AMD EPYC).", "RPBE single point of a molecule in our DFT code, with a search for lower electronic states (4 atoms): 6 s on 8 vCPUs (AMD EPYC).", "HSE06-D3(BJ) single point of a molecule in our DFT code, with a search for lower electronic states (4 atoms): 10 s on 8 vCPUs (AMD EPYC).", "rev-vdW-DF2 single point in our DFT code, with a search for lower electronic states (144 atoms): 128 s on 16 vCPUs (AMD EPYC).", "RPBE single point in our DFT code, with a search for lower electronic states (144 atoms): 79 s on 16 vCPUs (AMD EPYC).", "HSE06-D3(BJ) single point in our DFT code, with a search for lower electronic states (144 atoms): 24 s on one H200.", "rev-vdW-DF2 single points on 3 structures in our DFT code, with a search for lower electronic states (148 atoms): 446 s on 16 vCPUs (AMD EPYC).", "RPBE single points on 3 structures in our DFT code, with a search for lower electronic states (148 atoms): 232 s on 16 vCPUs (AMD EPYC).", "HSE06-D3(BJ) single points on 3 structures in our DFT code, with a search for lower electronic states (148 atoms): 64 s on one H200.", "r²SCAN+rVV10 force constants by finite differences in our DFT code, 4 runs (144 to 148 atoms): 926 to 2,469 s each on 16 vCPUs (AMD EPYC, Intel Xeon).", "r²SCAN+rVV10 force constants by finite differences in our DFT code (4 atoms): 36 s on 8 vCPUs (AMD EPYC)."]}